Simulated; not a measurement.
{"formula": "Ca2SnGe2", "space_group": "P4/mbm", "property": "surface energy and work function", "of": {"face": "(2 0 1)", "termination": "Ge, with Ca at 0.26 Å beneath it as cut"}, "method": {"name": "r²SCAN on a slab", "program": "dft", "known_error": "In our r²SCAN tests, work functions were 0.2 eV too low on average and up to 0.7 (37 faces of 16 crystals), and five elements' mean surface energies within 21% of measurement; compounds' are untested."}, "notes": ["The surface stress is rough: in our test on one face of a metal, it went from 0.8 to 1.9 N/m with the mesh and the thickness.", "The cut breaks 14.0 Ca–Ge (3.09 to 3.16 Å), 9.3 Ca–Sn (3.52 Å), 4.7 Sn–Ge (2.96 Å) and 2.3 Ca–Ca (3.72 Å) bonds per nm², for the two new faces together.", "The slab is bare and stoichiometric. A learned potential (PET-OMat) chose its cut and starting positions, from which r²SCAN relaxed it. A reconstruction may have been missed, and no other thickness was tried.", "The values leave out spin–orbit coupling."], "structure": {"cell": {"a": 7.414, "c": 4.457}, "sites": [["Ca", "4g", 0.1773, 0.6773, 0], ["Sn", "2b", 0, 0, 0.5], ["Ge", "4h", 0.381, 0.881, 0.5]], "relaxed_in": "r²SCAN", "starting_structure": "a calculated one from the Materials Project", "slab": {"atoms": 40, "thickness_A": 11.4, "surface_cell": {"a": 7.41, "b": 11.59, "gamma": 90.0}}}, "values": {"surface_energy_J_per_m2": 0.65, "work_function_eV": 3.61, "tensile_surface_stress_averaged_over_directions_N_per_m": 0.7, "outer_atoms_move_out_from_slab_middle_A": {"Ge": -0.05}}, "ground_state": {"method": "r²SCAN", "program": "dft", "energy_above_hull_meV_per_atom": 19, "magnetic_order": "none"}, "run_times": {"this_property": ["The learned potential PET-OMat, first guess at the structure, which DFT may not use (10 atoms): 9 s on 4 vCPUs (AMD EPYC).", "The learned potential PET-OMat, screening and relaxations of candidate slabs, 3 runs (at most 112 atoms): from 28 s (1 face) to 1.9 min (12 faces) on 16 vCPUs, summing to 2.9 min.", "r²SCAN relaxation in a fixed cell, 4 runs (cell with vacuum, 5 steps): from 45 s (20 atoms, 45 k-points) to 2.5 min (30 atoms, 36 k-points) on 16 vCPUs (AMD EPYC), summing to 5.3 min.", "r²SCAN single point, 7 runs: from 18 s (10 atoms, 936 k-points) to 1.9 min (30 atoms, 78 k-points, cell with vacuum) on 16 vCPUs (AMD EPYC), summing to 6.5 min.", "Together these used 3.9 vCPU-hours.", "These runs were for 4 cuts of its faces together."]}}